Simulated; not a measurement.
{"formula": "MnSnGeO5", "space_group": "C2/c", "property": "band gap", "method": {"name": "HSE06, without phonons or spin–orbit coupling, but for the values that name the coupling", "program": "dft", "known_error": "In our tests on eight chalcogenides of divalent manganese, HSE06 missed the measured gap by 0.3 eV on average, and was about 1 eV too narrow in the one oxide."}, "notes": ["Excitations within a partly filled d shell can absorb light far below this gap.", "That is with the moments along c, and is only an estimate, since a magnet's band edges may be other states in the two methods.", "Coordinates of k are in the reciprocal axes of the conventional cell.", "The remaining notes are on the crystal's structure and ground state.", "r²SCAN+U can choose the wrong magnetic order, or give one to a crystal that really has none."], "structure": {"cell": {"a": 6.681, "b": 8.808, "c": 7.299, "beta": 113.77}, "sites": [["Mn", "4e", 0, 0.3312, 0.25], ["Sn", "4a", 0, 0, 0], ["Ge", "4e", 0, 0.6767, 0.25], ["O", "4e", 0, 0.0967, 0.25], ["O", "8f", 0.126, 0.2077, 0.6322], ["O", "8f", 0.1737, 0.4527, 0.9232]], "relaxed_in": "r²SCAN+U (U = 1.7 eV on Mn)", "starting_structure": "a calculated one from the Alexandria database"}, "values": {"band_gap_eV": 3.23, "gap_type": "indirect", "valence_top_at": "zone-boundary point k = (0, 0, 0.5)", "conduction_bottom_at": "Γ", "least_direct_gap_eV": 3.29, "least_direct_gap_at": "Γ", "band_gap_with_spin_orbit_eV": 3.23, "sizes_of_the_largest_moments_within_atomic_spheres_μB": {"Mn": 4.19}}, "ground_state": {"method": "r²SCAN+U", "program": "dft", "energy_above_hull_meV_per_atom": 44, "band_gap_eV": 2.28, "band_gap_with_spin_orbit_eV": 2.28, "magnetic_order": "antiferromagnetic"}, "notes_on_the_results": {"notes": ["Spin–orbit coupling doesn't change the gap in r²SCAN+U on this structure, and so is taken not to change HSE06's."]}, "run_times": {"this_property": ["HSE06 single point with band energies (16 atoms, 45 k-points, bands at 5 k-points, spin-polarised): 79 s on 16 vCPUs (AMD EPYC)."]}}